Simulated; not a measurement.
{"formula": "Sr2Pd3Bi4", "space_group": "Fmmm", "property": "relaxed structure and formation energy", "method": {"name": "r²SCAN+rVV10", "program": "dft"}, "notes": ["A learned potential took the relaxation's first steps, and DFT finished it. No distortion of lower symmetry was looked for, except any that an order of spins or orbitals brings, so the crystal may be unstable against one.", "The hull is built from a list of measured and predicted phases of these elements, in the same method. Most of those were relaxed by a learned potential and then loosely by DFT, which in a few left the potential's cell as it was.", "In our tests the cohesive energies of 22 transition metals missed by 0.4 eV per atom on average, and a compound carries its elements' errors in proportion.", "Without spin–orbit coupling, which lowers free atoms of Tl, Pb, Bi and Po, the cohesive energy is too high.", "The states at the Fermi level are averaged over about 0.1 eV.", "A label such as Pd1 counts that element's sites, in the structure's order.", "The formation energy is relative to fcc Sr (ferromagnetic in r²SCAN+rVV10, unlike the real metal; the moments lower that metal by about 8 meV per Sr atom), fcc Pd (ferromagnetic in r²SCAN+rVV10, unlike the real metal; the moments lower that metal by about 10 meV per Pd atom) and rhombohedral Bi."], "structure": {"cell": {"a": 6.086, "b": 10.911, "c": 14.417}, "sites": [["Sr", "8i", 0, 0, 0.3685], ["Pd", "4a", 0, 0, 0], ["Pd", "8e", 0.25, 0.25, 0], ["Bi", "16m", 0, 0.161, 0.1463]], "relaxed_in": "r²SCAN+rVV10", "before_relaxation": {"source": "a calculated one from the Alexandria database", "space_group": "Fmmm", "cell": {"a": 6.165, "b": 10.969, "c": 14.663}, "sites": [["Sr", "8i", 0, 0, 0.3709], ["Pd", "4a", 0, 0, 0], ["Pd", "8e", 0.25, 0.25, 0], ["Bi", "16m", 0, 0.1615, 0.1474]]}}, "values": {"formation_energy_eV_per_atom": -0.578, "energy_above_hull_meV_per_atom": 82, "cohesive_energy_eV_per_atom": 3.62, "band_gap_eV": 0.0, "states_at_fermi_level_per_eV_per_atom": 0.46, "unenhanced_sommerfeld_coefficient_mJ_per_K2_per_mol_of_atoms": 1.08, "density_g_per_cm3": 9.23, "volume_Å3_per_atom": 26.59, "magnetic_order": "none", "formation_energy_with_spin_orbit_eV_per_atom": -0.554, "band_gap_with_spin_orbit_eV": 0.0, "states_at_fermi_level_with_spin_orbit_per_eV_per_atom": 0.53, "dimensions_of_bonding": 3, "is_polar": false, "nearest_neighbours_Å": {"Pd–Bi": 2.74, "Sr–Bi": 3.52}, "neighbours": {"Sr": "8 Bi (4 at 3.52, 2 at 3.65 and 2 at 3.71 Å), 6 Pd (2 at 3.59 and 4 at 3.65 Å) and 1 Sr at 3.79 Å", "Pd1": "4 Bi at 2.74 Å, 4 Pd at 3.12 Å and 4 Sr at 3.59 Å", "Pd2": "4 Bi at 2.78 Å, 4 Pd (2 at 3.04 and 2 at 3.12 Å) and 4 Sr at 3.65 Å", "Bi": "3 Pd (1 at 2.74 and 2 at 2.78 Å), 4 Bi (1 at 3.51, 1 at 3.57 and 2 at 3.61 Å) and 4 Sr (2 at 3.52, 1 at 3.65 and 1 at 3.71 Å)"}, "lowest_mixture_of_other_formulas": [{"formula": "SrPd2Bi2", "space_group": "P2_1/m", "share_of_atoms": 0.741, "formation_energy_eV_per_atom": -0.637, "structure_is_from": "the Materials Project"}, {"formula": "Sr2Bi3", "space_group": "Pnna", "share_of_atoms": 0.185, "formation_energy_eV_per_atom": -0.855, "structure_is_from": "the Materials Project"}, {"formula": "PdBi", "space_group": "P6_3/mmc", "share_of_atoms": 0.074, "formation_energy_eV_per_atom": -0.306, "structure_is_from": "the Materials Project"}], "energy_above_that_mixture_meV_per_atom": 75}, "notes_on_the_results": {"notes": ["The values with spin–orbit coupling rest on a further run, with no atom moved. All the others leave it out. In our tests on four compounds of Pb, formation energies lay 0.12 eV per atom below measured enthalpies on average without the coupling, and 0.03 below with it. The coupling's change in the states at the Fermi level is only rough, above all near a band's edge, since its tetrahedra aren't corrected for the bands' curvature.", "The crystal lies 82 meV per atom above another structure of this formula, one built by analogy with a form of Ca₂Pd₃Sb₄, in space group I4/mmm. That structure has a formation energy of −0.660 eV per atom and 26.4 Å³ per atom, and is listed with 18 atoms in its primitive cell. On its own mesh of k-points, that structure's gap is zero in r²SCAN+rVV10.", "No lower state came from starting with parallel or opposed spins."], "on_the_method": {"known_error": "On compounds with a large volume per atom in our tests, it missed measured formation enthalpies by 0.06 eV per atom and volumes by 1.7% on average. Its competing phases and elements may have used any of our builds. Put on one zero, their energies agreed within 0.13 meV per atom in nine of ten, but about one magnetic run in fifty ended in another state."}}, "run_times": {"relaxation_and_ground_state": ["The learned potential PET-MAD, first guess at the structure, which DFT may not use (9 atoms): 13 s on 4 vCPUs (AMD EPYC).", "r²SCAN+rVV10 single point, 6 runs (9 atoms): from 15 s (45 k-points, spin-polarised) to 28 s (144 k-points, spin-polarised, light settings) on 4 vCPUs (Intel Xeon), summing to 1.9 min.", "r²SCAN+rVV10 single point, 5 runs: from 11 s (9 atoms, 144 k-points, spin-polarised, light settings) to 19 s (18 atoms, 72 k-points, spin-polarised, light settings) on 16 vCPUs (Intel Xeon), summing to 76 s.", "r²SCAN+rVV10 relaxation, 2 runs (9 atoms): 12 s (160 k-points, 5 steps) and 24 s (8×8×8 k-mesh, 4 steps) on 16 vCPUs (Intel Xeon).", "r²SCAN+rVV10 single point with band energies (9 atoms, 240 k-points, bands at 160 k-points): 27 s on 16 vCPUs (Intel Xeon).", "r²SCAN+rVV10 single point with density of states (9 atoms, 5×5×5 k-mesh, 10×10×10 k-mesh for the density of states): 12 s on 16 vCPUs (Intel Xeon).", "r²SCAN+rVV10+SOC single point with density of states (9 atoms, 5×5×5 k-mesh, 10×10×10 k-mesh for the density of states): 58 s on 16 vCPUs (Intel Xeon).", "Together these used 64 vCPU-minutes."]}}